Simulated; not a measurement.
{"formula": "SeO2", "space_group": "P4_12_12", "property": "effective masses", "method": {"name": "r²SCAN without spin–orbit coupling or phonons, as the bare bands' conductivity masses, averaged over each edge's carriers at 300 K", "program": "The DFT code and BoltzTraP2 26.3.1", "known_error": "We have no test on bands as narrow as its holes', whose masses depend strongly on the functional, and whose real carriers often hop as small polarons, while in our tests the electrons' masses of 12 semiconductors were 8% off HSE06's."}, "notes": ["A carrier's mass is the harmonic mean over directions.", "The distance to the next band is the least at one k-point, among the states within 0.1 eV of the edge.", "Coordinates of k are in the reciprocal axes of the conventional cell.", "The remaining notes are on the crystal's structure and ground state.", "The gap in r²SCAN is typically 20 to 30% too narrow, by our tests."], "caution": "Some of these results are doubtful; see the notes after them.", "structure": {"cell": {"a": 4.967, "c": 7.152}, "sites": [["Se", "4a", 0.0624, 0.0624, 0], ["O", "8b", 0.1452, 0.253, 0.183]], "relaxed_in": "r²SCAN", "starting_structure": "a calculated one from the Alexandria database"}, "values": {"electron_mass_mₑ": 2.6, "electron_masses_by_direction_mₑ": {"in the ab plane": 7.2, "along c": 1.1}, "electron_density_of_states_mass_mₑ": 4.4, "effective_density_of_conduction_states_at_300_K_per_cm3": 2.3e+20, "conduction_bottom_at": "Γ", "distance_to_the_next_conduction_band_eV": 0.24, "hole_mass_mₑ": 3.3, "hole_masses_by_direction_mₑ": {"in the ab plane": 3.7, "along c": 2.8}, "hole_density_of_states_mass_mₑ": 3.9, "effective_density_of_valence_states_at_300_K_per_cm3": 1.9e+20, "valence_top_at": "Γ", "distance_to_the_next_valence_band_eV": 0.47}, "ground_state": {"method": "r²SCAN", "program": "dft", "energy_above_hull_meV_per_atom": 57, "magnetic_order": "none"}, "notes_on_the_results": {"notes": ["With spin–orbit coupling the conduction bottom is at a point near k = (0.16, 0, 0), so the electrons' masses may differ from these.", "The remaining notes are on the crystal's structure and ground state.", "The crystal lies 57 meV per atom above another structure of this formula, a measured one (COD 9008418) in space group P4_2/mbc, whose strongest bonds, judged by their lengths, form chains."]}, "run_times": {"this_property": ["r²SCAN single point with band energies (12 atoms, 64 k-points, bands at 40 k-points): 15 s on 4 vCPUs (AMD EPYC).", "r²SCAN single point with band energies, 4 runs (12 atoms, 64 k-points): from 12 s (bands at 161 k-points) to 18 s (bands at 320 k-points) on 16 vCPUs (AMD EPYC), summing to 63 s.", "BoltzTraP2, band interpolation and Boltzmann transport (12 atoms, 4 bands, 333 irreducible k-points): 5 s on 4 vCPUs (AMD EPYC).", "Together these used 18 vCPU-minutes."]}}